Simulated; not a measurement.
{"property": "formation energy and charge levels of a defect in a 2D semiconductor or insulator", "host": "monolayer SnS₂ (1T)", "formula": "SnS2", "defect": "Zn on a site of Sn", "symbol": "Zn_Sn", "series": ["Atoms on a site of Sn, in monolayer SnS₂, with what is put in changing", "Monolayers with Zn on the site of a cation, with the host changing"], "method": "Plane-wave PAW DFT in our DFT code, on a free-standing monolayer that repeats only in its plane, with no symmetry and no vibrations. r²SCAN+rVV10 made 102 rough relaxations in a cell of 36 sites at one k-point, from different sites, remade bonds, random moves and net spins, and from the lowest neutral shapes among 120 relaxations in the learned potential PET-MAD and in another. r²SCAN+rVV10 relaxed the lowest few at each charge in the main cell of 108 sites at Γ, and HSE06, which has no dispersion here, relaxed the lowest few of those, and each charge's shape at the next. r²SCAN+rVV10 also tried HSE06's lowest. rev-vdW-DF2 relaxed only r²SCAN+rVV10's lowest, or failing that HSE06's. Each of these three functionals has its own lattice, which is held. Forces were brought under 0.025 eV/Å. The charges from −2 to +2 were tried. The screened hybrid is a single point on HSE06's structure. It is r²SCAN with a share of exact exchange that follows the sheet's calculated screening, from 13% at short range to 100% at long range. Spin–orbit coupling is only in the values that name it, which are single points with any moment along the normal. Each listed charge's lowest state in the main cell was tested by our DFT code's search for lower electronic states. A charged cell is corrected to a lone defect by our own form of the dielectric-slab correction (after Komsa and others, Phys. Rev. X 4, 031044), with r²SCAN+rVV10's static polarisabilities and the far atoms' potentials.", "lab_check_and_known_error": "This kind missed its lab check for levels, sites and ionisation energies, and passed it for the type of doping. The levels were measured by tunnelling in Mo and W dichalcogenides on substrates, while these sheets are free, and are themselves uncertain by 0.1 to 0.35 eV. With spin–orbit shifts added, HSE06's one-electron levels missed 21 measured depths by 0.30 eV on average (14% of the gap, against a mark of 10%), mostly by being shallower, and ordered 87% of clearly different pairs rightly. Its charge transition levels missed 12 by 0.29 eV (15%), the screened hybrid's by 0.27 (14%), and both ordered only 55% rightly. HSE06 had the measured type of doping in 24 of 26 cases, and the site, shape or spin in 10 of 14, some of them measured on thicker crystals, and two hosts' ionisation energies missed by 3% on average. Before doubtful measurements were set aside those were 25 of 29, 10 of 15 and, for three hosts, 6%. No formation energy was checked against a measurement. In r²SCAN+rVV10, and mostly in Mo and W dichalcogenides, a cell about twice as large moved formation energies and levels by 0.02 eV on average (under 1% of the mean energy or gap), though a shallow carrier's can move by 0.2. In that functional VASP repeated 49 formation energies to 0.02 eV on average (0.7% of their mean size), and 99 levels to under 0.01 eV (0.3% of the gap). In 59 cases from across this kind, a search with three times the starts found an HSE06 state that was over 0.1 eV lower (4% of a typical gap) at 10 of 195 charges, by up to 0.85 eV, though at none in a Mo or W dichalcogenide.", "definitions": "A defect counts as named while its guests stay near their sites and no other atom leaves its own by most of a bond. Other defects of the same atoms, such as swaps, weren't searched in full. Charge transition levels are thermodynamic, between the lowest shapes and spins found at each charge, and include the weakly screened energy of charging a sheet in vacuum. Of the band gaps, only the screened hybrid's and G₀W₀'s have that energy too, so a level just beyond another method's edge (a negative depth) can be inside a free sheet's gap. The screened hybrid's depths can be a few tenths of an eV too large, as its gap is mostly wider than G₀W₀'s and lacks spin–orbit coupling. A substrate or a dielectric would narrow the gap, and make donors and acceptors shallower. A carrier spreads over the cell if its mean weight on the outer half of the atoms is over 60% of that on all. A charge that is only such a carrier isn't counted, and a method that doesn't hold a charge has no value for its levels. A defect that is positive at mid-gap acts as a donor, and one that is negative as an acceptor, while a neutral one may still be a deep trap. There two charges are given where a level lies within 0.1 eV, and a neutral defect's spread carrier counts as given up. The screening length is 2π times the in-plane polarisability. One-electron levels are Kohn–Sham eigenvalues above that method's valence band, aligned by the far atoms with no charge correction. They're among the ten bands on either side of the last filled one, less those that spread over the cell. Without spin or spin–orbit coupling each holds two electrons. HSE06's solid reservoirs have r²SCAN+rVV10's cells, which are scaled to its own minimum unless they hold layers, chains or molecules. In a limit that is rich in one of the host's elements, the monolayer sets the other's, and no further compound is considered. A method in which the monolayer is unstable against its elements has no such limits. Heights count from the bent sheet, and nearest atoms are in Å from the defect's middle, with z along the normal. Moments are Hirshfeld's. A small v is a vacancy.", "notes": ["Zn_Sn(+2) is counted, in r²SCAN+rVV10 and the runs that start from it, with another shape. There: One S lies 0.77 Å along the normal and 1.08 Å sideways from a site of Sn, with 2 S at 2.04 and 2.12 Å and 1 Zn at 2.32 Å. From it, that site's other neighbours are 3 S at 3.43 and 3.79 (×2) Å. One Zn lies 0.46 Å along the normal and 0.86 Å sideways from a site of Sn, with 4 S at 2.25 (×2), 2.32 and 2.35 Å and 2 Sn at 3.08 and 3.10 Å. A site of S is empty, and around it Sn–Sn is 4.21 Å, against 3.66 Å in the perfect sheet. Those two sites are 2.57 Å apart.", "Zn_Sn(+2) bends or strains the whole cell, so its energy depends on the cell's size.", "Zn_Sn(+2) fits the model of its charge poorly, so its correction is less sure.", "Zn_Sn(+1) ended with another shape in rev-vdW-DF2 than it started with."], "host_values": {"lattice_constants_Å": {"HSE06": [3.66], "r²SCAN+rVV10": [3.655], "rev-vdW-DF2": [3.683]}, "bonds_in_HSE06_Å": {"Sn–S": [2.56]}, "band_gap_eV": {"HSE06": 2.52, "screened hybrid": 3.58, "r²SCAN+rVV10": 1.95, "rev-vdW-DF2": 1.48, "r²SCAN+rVV10 with spin–orbit coupling": 1.96, "G₀W₀ from r²SCAN, on HSE06's structure": 3.38}, "valence_band_from_the_vacuum_eV": {"HSE06": -7.44, "screened hybrid": -8.03, "r²SCAN+rVV10": -7.11, "rev-vdW-DF2": -6.95, "r²SCAN+rVV10 with spin–orbit coupling": -7.11}, "static_screening_length_in_r²SCAN+rVV10_Å": 46.2, "carriers_trapped_by_the_perfect_sheet": {"about": "In the same cells and methods, the sheet with no defect was searched for a pair of holes or of electrons that traps itself, from joined atoms and broken bonds, and in HSE06 for a single carrier, from a few distortions. A positive depth means that they are lower trapped than in the band, and a negative one that the state is metastable. No barrier to trapping was calculated, and none of this was checked against a measurement.", "states": [{"carriers": "two holes", "structure_in_HSE06": "Of the host's atoms, these have drawn together: S–S from 3.66 to 2.11 Å. Of the host's atoms, these have drawn apart: S–Sn from 2.56 to 3.73 Å and S–Sn from 2.56 to 3.74 Å. The sheet bends by 0.2 Å across the cell.", "transition": "(+2/0)", "above_the_valence_band_eV": {"HSE06": 0.08, "screened hybrid": 0.51, "r²SCAN+rVV10": -0.37}}]}, "formation_energy_eV_per_formula_unit": {"HSE06": -1.36, "r²SCAN+rVV10": -1.38, "rev-vdW-DF2": -1.11}}, "formation_energy_when_neutral_eV": {"from hcp Zn and α-Sn": {"HSE06": 1.41, "r²SCAN+rVV10": 1.68, "rev-vdW-DF2": 1.33}, "on the two limits": "They are lower bounds, since a guest's own compounds with the host's elements may form first, which can raise them by several eV.", "Sn-rich, with Zn from hcp Zn": {"HSE06": 1.41, "r²SCAN+rVV10": 1.68, "rev-vdW-DF2": 1.33}, "S-rich, with Zn from hcp Zn": {"HSE06": 0.05, "r²SCAN+rVV10": 0.3, "rev-vdW-DF2": 0.22}}, "agreement_of_the_methods": "HSE06, r²SCAN+rVV10 and rev-vdW-DF2 agree on the sign of the formation energy from the elements, and span 0.35 eV, or 21% of the largest. HSE06, screened hybrid, r²SCAN+rVV10 and rev-vdW-DF2 agree on its charge at mid-gap. From the vacuum, the 4 functionals' (+2/+1) levels span 0.21 eV, or 8% of HSE06's gap. From the vacuum, the 4 functionals' (+1/0) levels span 0.08 eV, or 3% of HSE06's gap. From the vacuum, the 4 functionals' (0/-1) levels span 0.36 eV, or 14% of HSE06's gap. From the vacuum, the 4 functionals' (-1/-2) levels span 0.30 eV, or 12% of HSE06's gap. From the vacuum, the 4 functionals' (+2/0) levels span 0.14 eV, or 6% of HSE06's gap. From the vacuum, the 4 functionals' (0/-2) levels span 0.17 eV, or 7% of HSE06's gap.", "states": [{"charge": 2, "method": "HSE06", "net_spin_μB": 0, "structure": "One S lies 0.31 Å outwards and 1.12 Å sideways from a site of S, with 1 S at 2.06 Å and 2 Sn at 2.58 and 2.74 Å. One S lies 1.02 Å inwards and 0.51 Å sideways from a site of S, with 1 S at 2.09 Å, 1 Zn at 2.34 Å and 2 Sn at 2.62 and 2.92 Å. One Zn lies 0.83 Å along the normal and 0.63 Å sideways from a site of Sn, with 4 S at 2.29 (×2), 2.34 and 2.40 Å. From it, that site's other neighbours are 1 S at 3.18 Å. Of the host's atoms, these have drawn apart: S–Sn from 2.56 to 3.14 Å, S–Sn from 2.56 to 3.33 Å and S–Sn from 2.56 to 3.54 Å. The sheet bends by 0.5 Å across the cell.", "Bader_charges_e": ["S -0.39", "S -0.52", "Zn +0.96"], "charge_correction_eV": 2.39, "nearest_atoms": ["S 1.92 -0.38 1.74", "S -0.93 -0.93 -0.39", "Zn -0.99 1.31 -1.06", "S 3.97 -0.64 1.88", "S -2.14 -0.53 1.26", "S -0.96 2.71 0.89", "S -3.06 1.82 -1.91", "S 0.98 1.92 -2.05", "Sn 0.94 -2.58 0.45", "Sn 2.48 0.82 -0.47", "Sn -3.02 -2.72 0.60", "Sn -2.84 3.88 -0.34", "Sn 0.80 3.97 -0.38", "S 2.59 2.81 1.10", "S 2.54 -1.55 -1.33", "S 2.69 -3.78 1.73", "S -4.51 -1.57 -1.21", "S -0.97 -3.65 1.81", "S 0.74 -4.52 -1.18", "S -2.83 -4.52 -1.10", "Sn 4.41 -2.55 0.24", "Sn -4.74 0.76 -0.37", "S -1.04 5.02 -1.79"], "next_states_found": [{"higher_by_eV": {"HSE06": 0.01}, "net_spin_μB": 0, "structure": "One S lies 0.81 Å along the normal and 1.10 Å sideways from a site of Sn, with 2 S at 2.04 and 2.10 Å and 1 Zn at 2.34 Å. From it, that site's other neighbours are 3 S at 3.46, 3.83 and 3.85 Å. One Zn lies 0.45 Å along the normal and 0.85 Å sideways from a site of Sn, with 4 S at 2.26 (×2), 2.34 and 2.36 Å and 2 Sn at 3.10 Å. A site of S is empty, and around it Sn–Sn is 4.24 Å, against 3.66 Å in the perfect sheet. Those two sites are 2.57 Å apart."}]}, {"charge": 1, "method": "HSE06", "net_spin_μB": 1, "structure": "One S lies 0.26 Å outwards and 1.02 Å sideways from a site of S, with 1 S at 2.08 Å and 2 Sn at 2.56 and 2.75 Å. One Zn lies 0.62 Å along the normal and 0.42 Å sideways from a site of Sn, with 4 S at 2.32, 2.35, 2.37 and 2.39 Å. From it, that site's other neighbours are 1 S at 3.13 Å. Around a taken site of Sn, S–S has closed from 3.59 to 3.12 Å. Those two sites are 2.56 Å apart. Of the host's atoms, these have drawn apart: S–Sn from 2.56 to 3.05 Å and S–Sn from 2.56 to 3.60 Å. The sheet bends by 0.3 Å across the cell.", "largest_moments_μB": ["S 0.65", "S 0.27"], "Bader_charges_e": ["S -0.42", "Zn +0.97"], "charge_correction_eV": 0.6, "nearest_atoms": ["S 1.44 -0.76 1.66", "Zn -1.44 0.76 -0.73", "S 3.50 -0.97 1.82", "S -1.32 -1.57 -0.91", "S -1.34 2.35 1.06", "S -3.41 1.46 -1.73", "S 0.47 1.52 -1.91", "S -3.19 -0.68 1.43", "Sn 0.50 -2.91 0.23", "Sn 2.12 0.46 -0.49", "Sn -3.22 3.50 -0.20", "S 2.25 2.43 1.12", "S 2.24 -1.87 -1.42", "Sn 0.40 3.57 -0.29", "S 2.24 -4.09 1.61", "Sn -5.02 0.36 -0.14", "Sn 4.01 -2.90 0.19", "S -1.38 -3.91 1.64", "Sn -3.27 -2.88 0.23"], "next_states_found": [{"higher_by_eV": {"HSE06": 0.28}, "net_spin_μB": 1, "structure": "One S lies 0.51 Å beyond the sheet's outer plane of atoms, with 1 S at 2.04 Å and 1 Sn at 2.49 Å. One S lies 0.27 Å along the normal and 1.39 Å sideways from a site of Sn, with 1 S at 2.11 Å, 1 Zn at 2.29 Å and 2 Sn at 2.66 and 2.89 Å. From it, that site's other neighbours are 3 S at 3.63, 3.74 and 3.90 Å. One Zn lies 0.65 Å along the normal and 0.64 Å sideways from a site of Sn, with 4 S at 2.29 (×3) and 2.40 Å. A site of S is empty, and around it Sn–Sn is 3.91 Å, against 3.66 Å in the perfect sheet. A site of S is empty, and around it Sn–Sn is 3.92 Å, against 3.66 Å in the perfect sheet. Of the host's atoms, these have drawn apart: S–Sn from 2.56 to 3.33 Å. The sheet bends by 0.4 Å across the cell."}]}, {"charge": 0, "method": "HSE06", "net_spin_μB": 0, "structure": "One S lies 0.10 Å inwards and 1.36 Å sideways from a site of S, with 1 S at 2.06 Å, 1 Zn at 2.40 Å and 1 Sn at 2.83 Å. From it, that site's other neighbours are 1 Sn at 3.91 Å. One Zn lies 0.88 Å along the normal and 0.17 Å sideways from a site of Sn, with 4 S at 2.33 (×2) and 2.40 (×2) Å. From it, that site's other neighbours are 2 S at 3.21 and 3.49 Å. Those two sites are 2.57 Å apart.", "Bader_charges_e": ["S -0.43", "Zn +0.98"], "nearest_atoms": ["S 0.39 0.16 -1.25", "Zn -0.16 0.90 0.95", "S 1.75 1.68 -1.50", "S -0.24 3.16 1.48", "S -2.18 -0.03 1.63", "S 1.86 -0.07 1.78", "Sn 1.76 -1.92 0.08", "S -2.28 2.19 -1.50", "Sn -2.31 -2.16 0.38", "S -0.19 -2.99 1.40", "S 3.65 -1.07 -1.34", "S 1.60 -4.03 -1.42", "S -2.09 -4.08 -1.33", "Sn 3.54 1.01 0.23", "Sn 1.54 4.17 0.09", "Sn -2.09 4.13 -0.05", "S -3.83 -1.10 -1.32", "Sn -3.86 1.12 0.02"], "next_states_found": [{"higher_by_eV": {"HSE06": 0.03}, "net_spin_μB": 0, "structure": "One S lies 0.61 Å beyond the sheet's outer plane of atoms, with 1 S at 2.03 Å and 1 Sn at 2.46 Å. One Zn lies 0.14 Å along the normal and 0.33 Å sideways from a site of Sn, with 5 S at 2.37, 2.49, 2.51 (×2) and 2.54 Å. A site of S is empty, and around it Sn–Sn is 3.99 Å, against 3.66 Å in the perfect sheet. Those two sites are 2.56 Å apart. Of the host's atoms, these have drawn apart: S–Sn from 2.56 to 3.32 Å."}, {"higher_by_eV": {"HSE06": 0.13}, "net_spin_μB": 0, "structure": "One S lies 0.24 Å outwards and 1.19 Å sideways from a site of S, with 1 S at 2.07 Å and 2 Sn at 2.51 and 2.93 Å. One Zn lies 0.16 Å along the normal and 0.31 Å sideways from a site of Sn, with 5 S at 2.37, 2.41, 2.43, 2.58 and 2.68 Å. Those two sites are 2.56 Å apart. Of the host's atoms, these have drawn apart: S–Sn from 2.56 to 3.13 Å and S–Sn from 2.56 to 3.40 Å. The sheet bends by 0.2 Å across the cell."}]}, {"charge": -1, "method": "HSE06", "net_spin_μB": 1, "structure": "One Zn lies on a site of Sn, with 6 S at 2.48 (×4) and 2.66 (×2) Å.", "largest_moments_μB": ["S 0.22", "S 0.22", "S 0.21", "S 0.21"], "Bader_charges_e": ["Zn +1.01"], "charge_correction_eV": 0.61, "nearest_atoms": ["Zn 0.00 0.00 0.00", "S -1.81 1.01 -1.36", "S -0.03 -2.06 -1.36", "S 0.03 2.07 1.37", "S 1.81 -1.00 1.37", "S -1.86 -1.07 1.57", "S 1.87 1.08 -1.56", "Sn -1.82 -3.10 0.13", "Sn 1.80 -3.12 0.00", "Sn 3.60 0.03 -0.13", "Sn 1.82 3.11 -0.13", "Sn -3.60 -0.02 0.13", "Sn -1.80 3.13 0.00"], "next_states_found": [{"higher_by_eV": {"HSE06": 0.47}, "net_spin_μB": 1, "structure": "One S lies 1.61 Å along the normal and 0.80 Å sideways from a site of Sn, with 1 S at 2.03 Å and 1 Zn at 2.35 Å. From it, that site's other neighbours are 4 S at 3.28, 3.55, 3.96 and 4.03 Å. One Zn lies 0.65 Å along the normal and 0.14 Å sideways from a site of Sn, with 4 S at 2.33 (×2) and 2.35 (×2) Å. A site of S is empty, and around it Sn–Sn is 3.98 Å, against 3.66 Å in the perfect sheet. Those two sites are 2.56 Å apart."}]}, {"charge": -2, "method": "HSE06", "net_spin_μB": 0, "structure": "One Zn lies on a site of Sn, with 6 S at 2.58 Å.", "Bader_charges_e": ["Zn +1.05"], "charge_correction_eV": 2.44, "nearest_atoms": ["Zn 0.00 0.00 0.00", "S 0.00 2.14 1.45", "S 1.85 -1.07 1.45", "S -1.85 -1.07 1.46", "S 0.00 -2.14 -1.45", "S -1.85 1.07 -1.46", "S 1.85 1.07 -1.46", "Sn -1.78 3.09 -0.01", "Sn 1.78 -3.09 0.00", "Sn 3.57 0.00 0.00", "Sn 1.78 3.09 -0.01", "Sn -1.78 -3.09 0.00", "Sn -3.57 0.00 0.00"]}], "lowest_neutral_shapes_of_the_search": [{"method": "r²SCAN+rVV10, roughly, in the small cell", "above_the_lowest_eV": 0.0, "net_spin_μB": 0, "structure": "One S lies 0.15 Å inwards and 1.34 Å sideways from a site of S, with 1 S at 2.07 Å, 1 Zn at 2.38 Å and 1 Sn at 2.85 Å. From it, that site's other neighbours are 1 Sn at 3.83 Å. One Zn lies 0.90 Å along the normal and 0.15 Å sideways from a site of Sn, with 4 S at 2.30 (×2), 2.35 and 2.38 Å. From it, that site's other neighbours are 2 S at 3.20 and 3.50 Å. Those two sites are 2.57 Å apart."}, {"method": "r²SCAN+rVV10, roughly, in the small cell", "above_the_lowest_eV": 0.03, "net_spin_μB": 0, "structure": "One S lies 1.71 Å along the normal and 0.71 Å sideways from a site of Sn, with 1 S at 2.03 Å and 1 Zn at 2.30 Å. From it, that site's other neighbours are 4 S at 3.22, 3.61, 3.95 and 4.02 Å. One Zn lies 0.52 Å along the normal and 0.09 Å sideways from a site of Sn, with 4 S at 2.30 (×2), 2.32 and 2.37 Å. A site of S is empty, and around it Sn–Sn is 4.06 Å, against 3.66 Å in the perfect sheet. Those two sites are 2.57 Å apart."}, {"method": "r²SCAN+rVV10, roughly, in the small cell", "above_the_lowest_eV": 0.03, "net_spin_μB": 0, "structure": "One Zn lies 0.40 Å along the normal and 0.30 Å sideways from a site of Sn, with 4 S at 2.34 (×2), 2.41 and 2.46 Å. From it, that site's other neighbours are 2 S at 3.03 and 3.81 Å. Of the host's atoms, these have drawn together: S–S from 3.66 to 2.11 Å. Of the host's atoms, these have drawn apart: S–Sn from 2.57 to 3.59 Å."}, {"method": "r²SCAN+rVV10, roughly, in the small cell", "above_the_lowest_eV": 0.03, "net_spin_μB": 0, "structure": "One Zn lies 0.26 Å along the normal and 0.29 Å sideways from a site of Sn, with 4 S at 2.36, 2.38, 2.42 and 2.55 Å. From it, that site's other neighbours are 2 S at 2.77 and 3.79 Å. Of the host's atoms, these have drawn together: S–S from 3.66 to 2.11 Å. Of the host's atoms, these have drawn apart: S–Sn from 2.57 to 3.60 Å."}], "run_times": ["r²SCAN+rVV10 single point in our DFT code (36 atoms): 12 s on 4 vCPUs (AMD EPYC).", "r²SCAN+rVV10 rough relaxations of the search, up to eight in turn, in our DFT code, 19 runs (36 atoms): 33 to 605 s each on 4 vCPUs (AMD EPYC, Intel Xeon).", "relaxations with a learned potential, and not DFT (36 atoms): 12 s on one shared H100.", "relaxations with the learned potential PET-MAD, and not DFT (36 atoms): 97 s on 16 vCPUs (AMD EPYC).", "r²SCAN+rVV10 single point in our DFT code, 7 runs (108 atoms): 27 to 90 s each on 16 vCPUs (AMD EPYC).", "r²SCAN+rVV10 relaxation in our DFT code, 13 runs (108 atoms): 69 to 304 s each on 16 vCPUs (AMD EPYC, Intel Xeon).", "HSE06 single point in our DFT code (108 atoms): 14 s on one H100.", "HSE06 relaxation in our DFT code (108 atoms): 531 s on 16 vCPUs (Intel Xeon).", "HSE06 relaxation in our DFT code, 14 runs (108 atoms): 13 to 33 s each on one H200.", "HSE06 search for a lower electronic state in our DFT code, 4 runs (108 atoms): 23 to 31 s each on one H200.", "HSE06 search for a lower electronic state in our DFT code, 2 runs (108 atoms): 644 to 697 s each on 16 vCPUs (AMD EPYC).", "r²SCAN+rVV10 search for a lower electronic state in our DFT code, 6 runs (108 atoms): 98 to 256 s each on 16 vCPUs (AMD EPYC, Intel Xeon).", "screened hybrid single point in our DFT code (108 atoms): 26 s on one H200.", "screened hybrid single point with a search for a lower electronic state in our DFT code, 5 runs (108 atoms): 32 to 75 s each on one H200.", "rev-vdW-DF2 single point in our DFT code (108 atoms): 23 s on 16 vCPUs (AMD EPYC).", "rev-vdW-DF2 relaxation with a search for a lower electronic state in our DFT code, 5 runs (108 atoms): 46 to 296 s each on 16 vCPUs (AMD EPYC).", "r²SCAN+rVV10 spin–orbit single point in our DFT code (108 atoms): 13 s on one H200.", "r²SCAN+rVV10 spin–orbit single point with a search for a lower electronic state in our DFT code (108 atoms): 109 s on 32 vCPUs (Intel Xeon).", "r²SCAN+rVV10 spin–orbit single point with a search for a lower electronic state in our DFT code, 4 runs (108 atoms): 10 to 59 s each on one H200.", "HSE06 search for a lower electronic state in our DFT code (108 atoms): 30 s on one H100."]}